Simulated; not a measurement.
{"formula": "CoTcO4Br", "space_group": "P-1", "property": "orbital make-up of the electronic states", "method": {"name": "r²SCAN+U+rVV10 (U = 2.3 eV on Co), with Löwdin's projections of the states", "program": "our DFT code", "known_error": "In our tests on eleven compounds of Cr to Ni, VASP's U, which acts on other orbitals than our DFT code's, gave the d states 1 to 9 points more of the valence edge, in one made the lowest empty state another band's, and moved the d states' centre up by up to 0.4 eV and the anion's p down by up to 0.6 in the five where those were compared, while another choice of orbitals often changes a share by 10 to 60% of itself."}, "notes": ["Our DFT code projects the states on free atoms' orbitals, made orthogonal by Löwdin's method, and our own script averages over energy, so counts and shares are approximate.", "A shell's centre is the mean energy of the middle 80% of its filled states, over all its element's atoms, and its marks are the means around their 10% and 90% points. Its count includes its share of the bonds, so a formally empty shell has one too.", "What a shell has below the lowest energy that is counted, as in the 2s bands of N, O and F, is left out, so its count can be short.", "Energies are from the valence-band top, and states are counted down to −12 eV. A shell may have gaps between its marks, so its centre is a mean and needn't be a level. Weight in a distant band can pull a mark far out, and the centre too.", "The U lowers the filled states of the shell that it acts on and raises the empty ones, so these figures depend on its size.", "The shares of the highest filled and the lowest empty state are means over any states that are degenerate with them. Those within 0.3 eV can differ, since a flatter band nearby can outweigh that state.", "The rest of the states lies in shells that aren't named, such as most elements' outer s, or in no orbital, as between the atoms. Most metals' empty p shells aren't projected on, so their neighbours' counts and shares take in part of that weight.", "These states are calculated without spin–orbit coupling, which would split Br 4p.", "The remaining notes are on the crystal's structure and ground state.", "In our tests on oxides, the gap in r²SCAN with a U missed measured ones by 0.5 eV on average, and was about as often too wide as too narrow.", "r²SCAN+U+rVV10 can choose the wrong magnetic order, or give one to a crystal that really has none.", "With a U, an order of the d orbitals can distort a crystal far more than it really does."], "caution": "The crystal's structure or ground state is in some doubt; see the notes after the results.", "values": {"filled_shells": {"Co 3d": {"electrons_per_atom": 7.2, "centre_eV": -3.37, "lower_mark_eV": -5.7, "upper_mark_eV": -1.2}, "Tc 4d": {"electrons_per_atom": 4.2, "centre_eV": -6.32, "lower_mark_eV": -7.2, "upper_mark_eV": -4.4}, "O 2p": {"electrons_per_atom": 4.7, "centre_eV": -4.17, "lower_mark_eV": -6.9, "upper_mark_eV": -2.2}, "Br 4p": {"electrons_per_atom": 5.5, "centre_eV": -1.66, "lower_mark_eV": -4.0, "upper_mark_eV": -0.2}}, "shares_within_0.3_eV_of_the_valence_band_top_percent": {"Br 4p": 81, "Co 3d": 11, "O 2p": 4, "Tc 4d": 2, "the rest": 2}, "shares_within_0.3_eV_of_the_conduction_band_bottom_percent": {"Tc 4d": 46, "O 2p": 44, "Co 3d": 6, "Br 4p": 1, "the rest": 3}, "shares_of_the_highest_filled_state_percent": {"Br 4p": 81, "Co 3d": 8, "O 2p": 7, "Tc 4d": 2, "the rest": 2}, "shares_of_the_lowest_empty_state_percent": {"Tc 4d": 45, "O 2p": 40, "Co 3d": 10, "Br 4p": 1, "the rest": 3}}, "structure": {"cell": {"a": 6.015, "b": 6.23, "c": 6.847, "alpha": 103.81, "beta": 109.15, "gamma": 98.05}, "sites": [["Co", "2i", 0.1766, 0.3883, 0.3859], ["Tc", "2i", 0.1783, 0.2369, 0.8405], ["O", "2i", 0.0296, 0.9566, 0.7116], ["O", "2i", 0.0984, 0.4048, 0.6646], ["O", "2i", 0.1048, 0.3329, 0.063], ["O", "2i", 0.4774, 0.2551, 0.9212], ["Br", "2i", 0.4586, 0.7697, 0.5733]], "relaxed_in": "r²SCAN+U+rVV10 (U = 2.3 eV on Co)", "starting_structure": "a calculated one from the Alexandria database"}, "ground_state": {"method": "r²SCAN+U+rVV10", "program": "our DFT code", "energy_above_hull_meV_per_atom": 30, "magnetic_order": "antiferromagnetic", "kind_of_order_is_decided_in_this_method": false}, "notes_on_the_results": {"notes": ["The remaining notes are on the crystal's structure and ground state.", "The crystal's relaxation began in space group C2/m with 14 atoms in the primitive cell, and didn't keep that symmetry.", "The magnetic order is undecided, since the lowest states are too close to rank with confidence.", "The gap depends on the order: in r²SCAN+U+rVV10 and on the same k-points, another state, with a net moment of 3.0 μB per formula unit, has a gap that is 0.22 eV narrower.", "The electrons with a U may settle in several states, and this is the lowest that a search found in this cell."]}, "run_times": {"this_property": ["Our DFT code, r²SCAN+U+rVV10 single point with density of states (28 atoms, 60 k-points, 480-point k-mesh for the density of states, spin-polarised): 7.2 min on 16 vCPUs (Intel Xeon)."]}}